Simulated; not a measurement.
{"formula": "K6Si2O7", "space_group": "P2_1/c", "property": "electric field gradients and quadrupole couplings", "method": {"name": "r²SCAN", "program": "dft", "known_error": "In our tests on 74 crystals, 83 quadrupole couplings of various elements lay typically 10% from the measured ones, and within 25% four times in five, though small ones can be far off."}, "notes": ["The gradients are for atoms at rest. Vzz is the tensor's principal value of largest size. A coupling is the size of eQVzz/h, for the isotope's tabulated quadrupole moment Q (Stone, IAEA, INDC(NDS)-0833, 2021). A site's number counts its element's sites in the structure's order.", "The remaining notes are on the crystal's structure and ground state.", "The gap in r²SCAN is typically 20 to 30% too narrow, by our tests."], "caution": "Some of these results are doubtful; see the notes after them.", "structure": {"cell": {"a": 6.436, "b": 8.87, "c": 10.855, "beta": 124.88}, "sites": [["K", "4e", 0.1028, 0.2179, 0.2224], ["K", "4e", 0.2931, 0.5262, 0.0454], ["K", "4e", 0.4708, 0.149, 0.0857], ["Si", "4e", 0.174, 0.636, 0.6263], ["O", "2a", 0, 0, 0], ["O", "4e", 0.0054, 0.2147, 0.4346], ["O", "4e", 0.2391, 0.5818, 0.7878], ["O", "4e", 0.4279, 0.6589, 0.6287]], "relaxed_in": "r²SCAN", "starting_structure": "a measured one from the Crystallography Open Database"}, "values": {"sites": {"K1": {"Vzz_1e21_V_per_m2": 1.81, "asymmetry": 0.95, "Vzz_axis": "at 22° to its shortest bond (to O)", "isotope": "39K", "quadrupole_coupling_size_MHz": 2.64, "highest_NQR_line_MHz": 1.5}, "K2": {"Vzz_1e21_V_per_m2": 1.65, "asymmetry": 0.87, "Vzz_axis": "towards a neighbouring O", "isotope": "39K", "quadrupole_coupling_size_MHz": 2.4, "highest_NQR_line_MHz": 1.35}, "K3": {"Vzz_1e21_V_per_m2": -2.02, "asymmetry": 0.65, "Vzz_axis": "at 84° to its shortest bond (to O)", "isotope": "39K", "quadrupole_coupling_size_MHz": 2.94, "highest_NQR_line_MHz": 1.57}, "Si": {"Vzz_1e21_V_per_m2": 3.98, "asymmetry": 0.04}, "O1": {"Vzz_1e21_V_per_m2": 8.75, "asymmetry": 0.05, "isotope": "17O", "quadrupole_coupling_size_MHz": 5.42, "highest_NQR_line_MHz": 1.62}, "O2": {"Vzz_1e21_V_per_m2": 3.76, "asymmetry": 0.38, "isotope": "17O", "quadrupole_coupling_size_MHz": 2.33, "highest_NQR_line_MHz": 0.679}, "O3": {"Vzz_1e21_V_per_m2": 3.85, "asymmetry": 0.27, "isotope": "17O", "quadrupole_coupling_size_MHz": 2.38, "highest_NQR_line_MHz": 0.705}, "O4": {"Vzz_1e21_V_per_m2": 3.65, "asymmetry": 0.06, "isotope": "17O", "quadrupole_coupling_size_MHz": 2.26, "highest_NQR_line_MHz": 0.678}}}, "ground_state": {"method": "r²SCAN", "program": "dft", "energy_above_hull_meV_per_atom": 0, "magnetic_order": "none"}, "notes_on_the_results": {"notes": ["Where the asymmetry is near 1, Vzz's sign and axis say little."]}, "run_times": {"this_property": ["r²SCAN single point with electric field gradients (30 atoms, 72 k-points): 12 s on 16 vCPUs (AMD EPYC)."]}}